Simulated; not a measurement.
{"formula": "C13H13N3O2", "space_group": "P2_1", "property": "spin–orbit splittings at the band edges", "method": {"name": "r²SCAN with spin–orbit coupling", "program": "dft", "known_error": "In our tests on 11 semiconductors with no atom heavier than tellurium, r²SCAN's split-off energies were typically 5% under the measured ones (in Carrier and Wei, arXiv:cond-mat/0403409), while its gaps are usually too narrow, and its spin splittings have had only one test against measurement (Sakano et al., arXiv:1205.3005)."}, "notes": ["The bands, and so the gap, were made self-consistent with spin–orbit coupling, with no atom moved.", "Coordinates of k are in the reciprocal axes of the conventional cell.", "The remaining notes are on the crystal's structure and ground state.", "In a crystal of molecules, the gap in r²SCAN+rVV10 was typically 35 to 45% narrower than by G₀W₀ in our tests."], "values": {"r²SCAN_gap_without_the_coupling_eV": 2.11, "r²SCAN_gap_with_the_coupling_eV": 2.11, "valence_top_at": "zone-boundary point k = (0.5, 0, −0.5)", "conduction_bottom_at": "zone-boundary point k = (0.5, 0, −0.5)", "valence_spin_splitting_meV": 0, "valence_spin_splitting_coefficient_α_eV_Å": "under 0.05", "conduction_spin_splitting_meV": 0, "conduction_spin_splitting_coefficient_α_eV_Å": "under 0.05"}, "structure": {"cell": {"a": 5.179, "b": 6.253, "c": 17.541, "beta": 92.66}, "sites": [["C", "2a", 0.0182, 0, 0.1666], ["C", "2a", 0.1163, 0.393, 0.8925], ["C", "2a", 0.1209, 0.8954, 0.6011], ["C", "2a", 0.1524, 0.7742, 0.5358], ["C", "2a", 0.2698, 0.0329, 0.7301], ["C", "2a", 0.2873, 0.7639, 0.833], ["C", "2a", 0.3027, 0.8877, 0.662], ["C", "2a", 0.3453, 0.4813, 0.9246], ["C", "2a", 0.3687, 0.6439, 0.5306], ["C", "2a", 0.4022, 0.2458, 0.7159], ["C", "2a", 0.4302, 0.6694, 0.8952], ["C", "2a", 0.4485, 0.1366, 0.4088], ["C", "2a", 0.4803, 0.2579, 0.3434], ["H", "2a", 0.0059, 0.7805, 0.4896], ["H", "2a", 0.0495, 0.4949, 0.3945], ["H", "2a", 0.0623, 0.0588, 0.7362], ["H", "2a", 0.1975, 0.9339, 0.1906], ["H", "2a", 0.2794, 0.0359, 0.4126], ["H", "2a", 0.3124, 0.3239, 0.6659], ["H", "2a", 0.3349, 0.2508, 0.2967], ["H", "2a", 0.3896, 0.3533, 0.7646], ["H", "2a", 0.393, 0.2442, 0.0828], ["H", "2a", 0.3964, 0.5483, 0.4801], ["H", "2a", 0.394, 0.7197, 0.2952], ["H", "2a", 0.4519, 0.4016, 0.9708], ["H", "2a", 0.4544, 0.5026, 0.1769], ["O", "2a", 0.1482, 0.0991, 0.9702], ["O", "2a", 0.1872, 0.6254, 0.1079], ["N", "2a", 0.0213, 0.1951, 0.9199], ["N", "2a", 0.0636, 0.6806, 0.8034], ["N", "2a", 0.3767, 0.9428, 0.8009]], "relaxed_in": "r²SCAN+rVV10", "starting_structure": "a measured one from the Crystallography Open Database"}, "ground_state": {"method": "r²SCAN+rVV10", "program": "dft", "energy_above_hull_meV_per_atom": 284, "magnetic_order": "none"}, "notes_on_the_results": {"notes": ["Without the coupling, neither edge is a threefold level that lies clear of the other bands, so no split-off energy is given.", "Spins at the valence edge: the band's two branches lie within 1 meV of each other. Near the zone-boundary point k = (0.5, 0, −0.5) they have no splitting that is linear in k, or one with a coefficient under 0.05 eV Å.", "Spins at the conduction edge: the band's two branches lie within 1 meV of each other. Near the zone-boundary point k = (0.5, 0, −0.5) they have no splitting that is linear in k, or one with a coefficient under 0.05 eV Å."]}, "run_times": {"this_property": ["r²SCAN single point, 2 runs (62 atoms): 12 s (18 k-points) and 25 s (70 k-points) on 16 vCPUs (Intel Xeon).", "r²SCAN single point with band energies, 3 runs (62 atoms, 18 k-points): from 29 s (bands at 31 k-points) to 46 s (bands at 30 k-points) on 16 vCPUs (Intel Xeon), summing to 1.9 min.", "r²SCAN+SOC single point with band energies (62 atoms, 18 k-points, with a search for the band edges over many further k-points): 3.5 min on 16 vCPUs (Intel Xeon).", "Together these used 96 vCPU-minutes."]}}